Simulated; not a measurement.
{"material": "amorphous Ge₃₄As₂₆Se₃₁Te₉", "family": "infrared chalcogenide glasses", "design": {"base": "Ge", "second": "Se", "second_percent": 31, "third": "As", "third_percent": 26, "fourth": "Te", "fourth_percent": 9}, "nominal_atomic_percent": {"As": 26.0, "Ge": 34.0, "Se": 31.0, "Te": 9.0}, "method": "One cell of this glass, which learned potentials quenched from the melt and DFT then relaxed. One cell's values scatter about the glass's. The melts were cooled under a load, which was chosen to bring six trial glasses near their measured densities. So fast a quench leaves more disorder than a real glass has, and the composition may really crystallise or unmix. VASP then calculated the cells in r²SCAN+rVV10 at one k-point, without spin. A cell counts as relaxed if no force is over 0.15 eV/Å. A learned potential proposes how the ions follow a strain or a field, and directions in which it slides are pinned. That can leave one cell's modulus a fifth too high. The moduli are Voigt's averages, an upper bound. Neighbours are counted within 0.4 Å of the sum of their covalent radii but not across four-membered rings, and their means are over the atoms. The mean bond length averages each kind of bond's median. The formation energy is from the elements' crystals and molecules, whose runs had their own cutoff and k-meshes, with no correction. The electrons' responses are plain r²SCAN's. The spectrum is of independent electrons on a finer mesh, with the empty bands raised by HSE06's shift. Tauc's line is fitted where α is 100,000 to 400,000 per cm. The index is at 1550 nm, from that spectrum alone. The index leaves out the defects' absorption, below the Tauc gap or under 0.25 eV in r²SCAN. A nearly gapless cell's index can be a fifth from the others'.", "check_against_measurements": {"summary": "Against measurements on chalcogenide films and glasses, this method's mean error, and its root-mean-square error in a change, were: density 3% low and 4% (32 cases, and 1 with no value); Young's modulus 14% low and 20% (32 cases); index 7% high and 11% (18 cases); dielectric constant κ 4% high and 24% (8 cases, and 2 with no value); Tauc gap 22% low and 29% (27 cases). Over amorphous materials of all sorts, they were 1% high and 2% for 50 bond lengths, and 1% high and 13% for 53 coordination numbers. Between like materials the Tauc gap did no better than predicting no change. There were too few cases to judge dielectric constant κ. No formation energy or thermal conductivity was compared.", "properties": {"density": {"bar": "met", "least_change_taken_as_resolved": "10%"}, "Young's modulus": {"bar": "missed, with an error in a change of 20%, against a bar of 13% and 44% for predicting no change", "least_change_taken_as_resolved": "22%"}, "refractive index": {"bar": "missed, with an error in a change of 11%, against a bar of 3.5% and 22% for predicting no change", "least_change_taken_as_resolved": "13%"}, "mean bond length": {"bar": "missed, with an error in a change of 2.7% among films, against a bar of 2% and 22% for predicting no change", "least_change_taken_as_resolved": "4%"}, "mean coordination number": {"bar": "missed, with an error in a change of 13% (15% among films), against a bar of 10% and 69% for predicting no change", "least_change_taken_as_resolved": "17%"}}, "failed": {"Tauc gap, between like materials": "an error in a change of 29%, against a bar of 9% and 24% for predicting no change"}}, "atoms_in_the_cell": {"As": 26, "Ge": 34, "Se": 31, "Te": 9}, "density_g_per_cm3": 4.816, "youngs_modulus_gpa": 27.611, "mean_coordination": 2.92, "mean_bond_length_angstrom": 2.484, "formation_energy_ev_per_atom": -0.028, "static_dielectric_constant": 17.823, "refractive_index": 3.661, "tauc_gap_ev": 0.972, "bulk_modulus_gpa": 19.992, "shear_modulus_gpa": 10.872, "electronic_dielectric_constant": 11.294, "hse06_gap_between_levels_at_gamma_ev": 0.682, "failures": [], "structure_from_the_learned_potential": {"cubic_cell_side_angstrom": 14.005, "positions_angstrom": {"As": [[0.265, 8.384, 7.637], [12.397, 3.225, 5.61], [6.746, 13.307, 11.79], [1.03, 10.279, 10.742], [4.513, 3.473, 1.077], [11.475, 10.062, 1.787], [4.992, 9.089, 2.079], [0.624, 5.834, 7.316], [1.593, 11.62, 5.67], [6.173, 10.997, 12.646], [2.266, 9.843, 7.235], [13.696, 12.008, 9.458], [11.311, 8.23, 0.112], [4.454, 12.863, 7.595], [11.702, 9.765, 12.175], [12.921, 11.682, 13.276], [1.086, 10.476, 13.24], [9.354, 11.132, 1.158], [0.056, 10.586, 4.021], [3.283, 7.658, 9.696], [5.944, 6.843, 2.467], [12.942, 13.371, 6.524], [0.84, 7.939, 10.015], [6.461, 10.469, 3.555], [11.675, 3.032, 3.282], [10.616, 9.19, 3.952]], "Ge": [[2.821, 3.974, 10.852], [9.814, 5.581, 0.979], [9.687, 10.996, 12.73], [0.231, 4.825, 5.064], [9.269, 13.202, 11.724], [3.142, 11.574, 10.805], [10.09, 12.882, 9.316], [12.284, 12.284, 4.42], [13.774, 3.693, 8.491], [11.623, 5.116, 11.992], [2.983, 5.894, 8.018], [8.71, 7.215, 9.52], [2.11, 3.316, 0.214], [10.925, 5.415, 3.249], [9.293, 2.431, 3.54], [7.447, 7.336, 5.792], [8.54, 3.508, 7.967], [7.864, 2.751, 5.643], [10.995, 7.693, 6.613], [8.753, 3.137, 12.013], [5.796, 2.531, 13.056], [3.732, 8.654, 5.687], [14.004, 1.395, 5.634], [4.475, 1.236, 6.447], [10.18, 13.42, 1.541], [6.706, 13.701, 8.191], [5.964, 2.402, 2.865], [3.245, 11.565, 3.692], [13.981, 5.347, 1.045], [4.938, 5.807, 0.478], [8.218, 8.678, 3.746], [1.567, 1.793, 3.649], [3.617, 6.177, 11.639], [11.078, 3.785, 8.566]], "Se": [[5.964, 3.902, 4.848], [0.457, 4.079, 10.779], [5.73, 9.962, 5.798], [8.854, 8.751, 7.321], [9.125, 5.564, 12.287], [2.988, 8.72, 3.403], [1.182, 11.853, 2.331], [4.284, 6.401, 6.115], [3.044, 13.479, 9.417], [8.292, 3.613, 1.689], [11.564, 10.969, 8.99], [5.905, 5.978, 12.273], [6.342, 0.262, 13.949], [11.065, 2.863, 10.849], [12.342, 13.694, 2.489], [13.567, 7.479, 13.835], [7.992, 7.67, 1.54], [2.698, 12.279, 13.031], [1.014, 1.457, 1.371], [7.3, 5.469, 8.479], [13.16, 13.229, 11.436], [8.067, 11.82, 8.591], [8.663, 0.173, 3.168], [10.16, 11.339, 4.902], [3.951, 3.878, 8.771], [2.227, 4.063, 4.022], [1.343, 2.056, 7.478], [5.069, 10.25, 10.631], [7.977, 9.548, 11.979], [11.946, 4.073, 0.293], [6.908, 0.439, 5.867]], "Te": [[13.241, 6.688, 3.537], [7.191, 1.865, 9.58], [3.808, 0.493, 3.9], [2.758, 7.147, 13.893], [11.319, 6.472, 9.115], [10.459, 0.855, 13.365], [9.63, 5.591, 5.537], [10.774, 0.649, 7.411], [3.262, 1.787, 12.132]]}}, "structure_relaxed_by_dft": {"cubic_cell_side_angstrom": 14.033, "positions_angstrom": {"As": [[0.291, 9.163, 7.691], [12.374, 3.077, 5.526], [6.769, 13.354, 11.839], [0.983, 10.255, 10.944], [4.517, 3.538, 1.153], [11.495, 10.088, 1.788], [4.971, 9.028, 2.05], [0.336, 5.817, 7.382], [1.7, 11.821, 5.609], [6.17, 11.034, 12.675], [2.443, 10.188, 7.279], [13.72, 11.741, 9.385], [11.352, 8.253, 0.112], [4.541, 12.919, 7.72], [11.743, 9.805, 12.242], [12.904, 11.793, 13.302], [1.067, 10.585, 13.464], [9.356, 11.122, 1.191], [0.163, 10.614, 4.062], [3.23, 7.681, 9.505], [5.964, 6.763, 2.326], [12.945, 13.216, 6.563], [0.809, 8.079, 9.853], [6.467, 10.425, 3.497], [11.724, 2.981, 3.188], [10.563, 9.112, 3.898]], "Ge": [[2.77, 3.947, 10.754], [9.866, 5.669, 0.896], [9.69, 11.001, 12.776], [0.193, 4.701, 5.198], [9.297, 13.225, 11.802], [3.056, 11.616, 10.897], [10.163, 12.818, 9.443], [12.267, 12.178, 4.437], [13.8, 3.654, 8.478], [11.668, 5.268, 12.02], [2.753, 5.892, 7.881], [8.67, 7.354, 9.359], [2.12, 3.312, 0.224], [10.992, 5.385, 3.197], [9.356, 2.407, 3.498], [7.45, 7.131, 5.688], [8.74, 3.516, 7.952], [8.035, 2.729, 5.661], [11.069, 7.836, 6.515], [8.784, 3.198, 12.108], [5.933, 2.562, 13.248], [3.639, 8.748, 5.658], [13.966, 1.232, 5.641], [4.581, 1.253, 6.525], [10.15, 13.409, 1.577], [6.784, 13.759, 8.359], [6.096, 2.576, 2.915], [3.305, 11.666, 3.613], [0.083, 5.382, 1.059], [4.917, 5.811, 0.311], [8.163, 8.596, 3.685], [1.611, 1.657, 3.743], [3.551, 6.184, 11.456], [11.195, 3.9, 8.761]], "Se": [[6.114, 3.965, 5.015], [0.397, 3.734, 10.799], [5.679, 10.02, 5.743], [8.81, 8.754, 7.125], [9.125, 5.617, 12.184], [2.928, 8.806, 3.337], [1.139, 12.03, 2.376], [4.071, 6.426, 5.977], [3.04, 13.521, 9.474], [8.3, 3.713, 1.746], [11.514, 10.833, 9.038], [5.856, 5.886, 12.101], [6.343, 0.2, 14.025], [11.158, 2.913, 10.962], [12.29, 13.687, 2.565], [13.66, 7.602, 14.009], [7.931, 7.752, 1.402], [2.644, 12.404, 13.106], [1.071, 1.426, 1.436], [7.411, 5.427, 8.427], [13.193, 13.194, 11.368], [8.101, 11.829, 8.698], [8.599, 0.183, 3.152], [10.144, 11.253, 4.927], [3.807, 3.883, 8.618], [2.243, 3.904, 4.284], [0.978, 1.708, 7.752], [4.984, 10.254, 10.714], [7.963, 9.583, 11.97], [12.057, 4.161, 0.246], [6.987, 0.44, 6.002]], "Te": [[13.342, 6.572, 3.583], [7.365, 1.969, 9.63], [3.93, 0.494, 3.96], [2.759, 7.165, 13.736], [11.297, 6.565, 9.103], [10.45, 0.848, 13.473], [9.776, 5.612, 5.526], [10.87, 0.534, 7.58], [3.46, 1.86, 12.148]]}}, "run_times": ["melt and quench on a learned NEP in LAMMPS, and an anneal on PET-MAD-S 1.6, 6 runs (100 atoms): 1,273 to 1,375 s each on 4 vCPUs (AMD EPYC, Intel Xeon).", "r²SCAN+rVV10 relaxation in VASP, 6 runs (100 atoms): 599 to 1,976 s each on 16 vCPUs (AMD EPYC).", "r²SCAN response to a field in VASP, 4 runs (100 atoms): 1,107 to 2,864 s each on 16 vCPUs (AMD EPYC, Intel Xeon).", "r²SCAN+rVV10 force constants in VASP, 4 runs (100 atoms): 442 to 902 s each on 16 vCPUs (AMD EPYC, Intel Xeon).", "r²SCAN+rVV10 elastic constants in VASP, 6 runs (100 atoms): 671 to 1,324 s each on 16 vCPUs (AMD EPYC, Intel Xeon).", "HSE06 levels in VASP, 4 runs (100 atoms): 121 to 235 s each on 16 vCPUs (AMD EPYC, Intel Xeon).", "r²SCAN optical spectrum in VASP, 4 runs (100 atoms): 538 to 773 s each on 16 vCPUs (AMD EPYC)."]}